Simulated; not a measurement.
{"formula": "Ca3Al2N4", "space_group": "Pnnm", "property": "elastic stiffness", "method": {"name": "r²SCAN, from the stresses under strains of about 1% with the atoms relaxed, at 0 K", "program": "dft", "known_error": "In our tests of r²SCAN on semiconductors and insulators without moments, the bulk modulus was typically 6% from the measured one (167 crystals), and the shear modulus 4%, mostly too high (57)."}, "notes": ["The constants are the independent ones, in Voigt's notation, with x along a and y in the plane of a and b.", "The first three moduli are a polycrystal's, as Hill's means of Reuss's and Voigt's bounds, and they give the sound speeds and the Debye temperature. The hydrostatic bulk modulus is a single crystal's, in the limit of zero pressure. The minimum conductivity is Cahill's estimate of what vibrations alone would carry in the same solid fully disordered, at high temperature, and isn't the crystal's.", "An elastically stable crystal can still have unstable vibrations.", "The remaining notes are on the crystal's structure and ground state.", "The gap in r²SCAN is typically 20 to 30% too narrow, by our tests."], "structure": {"cell": {"a": 5.841, "b": 12.807, "c": 3.258}, "sites": [["Ca", "2a", 0, 0, 0], ["Ca", "4g", 0.2843, 0.2004, 0], ["Al", "4g", 0.1136, 0.4186, 0], ["N", "4g", 0.2126, 0.5599, 0], ["N", "4g", 0.2979, 0.8435, 0]], "relaxed_in": "r²SCAN", "starting_structure": "a calculated one from the Alexandria database"}, "values": {"bulk_modulus_GPa": 113, "shear_modulus_GPa": 87.4, "young_modulus_GPa": 209, "poisson_ratio": 0.19, "elastically_stable": true, "elastic_constants_GPa": {"C11": 141, "C12": 73.1, "C13": 51.9, "C22": 281, "C23": 51.2, "C33": 295, "C44": 89.5, "C55": 92.6, "C66": 91.4}, "density_g_per_cm3": 3.14, "hydrostatic_bulk_modulus_GPa": 108, "bulk_modulus_bounds_GPa": [108, 119], "shear_modulus_bounds_GPa": [84.1, 90.8], "universal_anisotropy_index": 0.5, "bulk_over_shear_modulus": 1.3, "young_moduli_along_x_y_z_GPa": [117, 241, 273], "linear_compressibilities_along_x_y_z_per_TPa": [5.39, 1.77, 2.14], "longitudinal_sound_speed_km_per_s": 8.56, "transverse_sound_speed_km_per_s": 5.28, "mean_sound_speed_km_per_s": 5.82, "debye_temperature_K": 727, "minimum_lattice_thermal_conductivity_W_per_m_K": 1.9}, "measured": ["Measured on Ca3Al2N4 (monoclinic, second polymorph): density 3.166 g/cm³ (single crystal, calculated from X-ray cell).", "Measured on Ca3Al2N4 (monoclinic, first polymorph): density 3.097 g/cm³ (single crystal, calculated from X-ray cell)."], "ground_state": {"method": "r²SCAN", "program": "dft", "energy_above_hull_meV_per_atom": 33, "magnetic_order": "none"}, "notes_on_the_results": {"notes": ["The remaining notes are on the crystal's structure and ground state.", "The crystal lies 33 meV per atom above another structure of this formula, a measured one (COD 4321678) in space group P2_12_12_1."]}, "run_times": {"this_property": ["r²SCAN relaxation in a fixed cell for the elastic constants, 7 runs (18 atoms, 80 k-points): from 6 s to 22 s (both of those: 5 steps) on 16 vCPUs, summing to 1.9 min."]}}